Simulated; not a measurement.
{"formula": "Ca2PdGa2", "space_group": "C2/m", "property": "optical response and colour of a metal", "method": {"name": "r²SCAN", "program": "dft", "known_error": "In our tests on 21 metals, its reflectance near 633 nm missed the measured one by 4 percentage points in the median, but by 19 to 28 in copper, TiN and AuAl₂, and in an earlier test by 38 in VN."}, "notes": ["The spectrum is that of independent particles, without local fields or spin–orbit coupling. The free electrons' damping isn't calculated, but taken as 0.1 eV. The transitions between bands are smeared by 0.1 eV, and their lifetimes, which would smooth peaks and dips, are left out.", "A reflectance is a flat surface's at normal incidence, and the colour is that of its mirror reflection in daylight. They and ε are means over polarisations. The film is free-standing and has that mean ε, and the sunlight is AM1.5G. The sphere is far smaller than the wavelength, and a value for a range is a mean over photon energy.", "The lowest plasmon is taken as the first energy at which ε₁ rises through zero with an ε₂ under 2, or under 5 if that zero is sharp. The strongest peak of energy loss can lie far higher. Over 8 eV ε₁ often grazes zero, so the plasmon can be many eV wide, and another zero could have counted. Its energy hasn't been tested against measurement."], "structure": {"cell": {"a": 10.513, "b": 4.522, "c": 10.723, "beta": 117.32}, "sites": [["Ca", "4i", 0.0043, 0, 0.3305], ["Ca", "4i", 0.1937, 0, 0.1118], ["Pd", "4i", 0.2768, 0, 0.6473], ["Ga", "4i", 0.3461, 0, 0.4401], ["Ga", "4i", 0.4959, 0, 0.1165]], "relaxed_in": "r²SCAN", "starting_structure": "a calculated one from the Alexandria database"}, "values": {"unscreened_plasma_energy_of_free_electrons_eV": 3.28, "least_unscreened_plasma_energy_over_polarisations_eV": 2.06, "polarisation_of_plasmon_and_onset": "in the direction in which the crystal conducts best", "lowest_plasmon_eV": 12.17, "interband_onset_eV": null, "reflectance_percent": {"450 nm": 57, "550 nm": 58, "633 nm": 62, "650 nm": 62}, "permittivity_at_633_nm": {"ε1": -7.9, "ε2": 14}, "interband_ε2": {"0.5 eV": 73, "0.75 eV": 51, "1 eV": 34, "1.25 eV": 24, "1.5 eV": 18, "2 eV": 13, "3 eV": 5.7, "5 eV": 5.1}, "plasmonic_quality_−ε1/ε2_at_633_nm": 0.55, "colour_CIELAB": {"L*": 81, "a*": 1, "b*": 2, "C*": 2}, "sunlight_absorbed_by_an_opaque_piece_percent": 37, "daylight_through_a_10_nm_film_percent": 33, "width_of_hyperbolic_range_eV": 0.0, "absorption_of_a_small_sphere_in_water_um2_per_um3": {"400 to 700 nm": 28, "700 to 1350 nm": 5.8}, "mean_interband_ε2_from_800_to_2500_nm": 38}, "ground_state": {"method": "r²SCAN", "program": "dft", "energy_above_hull_meV_per_atom": 37, "magnetic_order": "none"}, "notes_on_the_results": {"notes": ["The free electrons' plasma energy is 3.28 eV (3.7 along b, 3.7 perpendicular to the ab plane and 2.1 along a). The plasmon is given for light polarised in the direction in which the crystal conducts best. That polarisation's ε₁ first rises through zero at 4.06 eV, but with an ε₂ of 4.9 that is too damped to count as a plasmon. With such a loss a zero counts only if its width is under a fifth of its energy, and this one's width is more than that energy. The lowest zero that is sharp, or has little loss, is the plasmon at 12.17 eV.", "For light polarised in the direction in which the crystal conducts best, the ε₂ of the transitions between bands is already over 1 at 0.3 eV, the lowest energy that is looked at, so no onset is given. A clear window, in which it stays under 1 just above the plasmon, is looked for only where the plasmon lies under 5 eV.", "At 633 nm, depending on the polarisation, the reflectance runs from 60 to 64%, a contrast of 4 points.", "The absorption of a small sphere of it in water has no strong, clear peak between 0.5 and 5 eV, but rises to 77 μm² per μm³ by 5 eV. The sphere's plasmon needs ε₁ near −3.5 and a small ε₂.", "From 4.07 eV to 5.46 eV, ε₁ is negative for one polarisation and positive for another, and that is the widest of several such stretches. But to count as hyperbolic it has to be larger in size than ε₂ in both, and no such range is 0.05 eV wide. Within that stretch it comes nearest at 4.69 eV, where ε is −0.96 + 5.6i nearly perpendicular to the bc plane and 0.84 + 4.9i at 3° from c."]}, "run_times": {"this_property": ["r²SCAN single point with independent-particle optics (10 atoms, 288 k-points, 144-point k-mesh for the optics, 160 bands, k·p interpolation between the k-points): 42 s on 16 vCPUs (AMD EPYC)."]}}